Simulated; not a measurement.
{"formula": "La4CuZnRh2O12", "space_group": "P-1", "property": "electric field gradients and quadrupole couplings", "method": {"name": "r²SCAN+U (U = 3 eV on Cu)", "program": "dft", "known_error": "In our tests on 74 crystals, none a known magnet or with a U, 83 quadrupole couplings lay typically 10% from the measured ones, but small ones can be far off, and in four salts with nearly degenerate d orbitals Fe's Mössbauer splittings were mostly 1.6 to 3 times too large."}, "notes": ["The gradients are for atoms at rest. Vzz is the tensor's principal value of largest size. A coupling is the size of eQVzz/h, for the isotope's tabulated quadrupole moment Q (Stone, IAEA, INDC(NDS)-0833, 2021). A site's number counts its element's sites in the structure's order.", "The gradients are those of the magnetic state, whose order, uneven filling of the orbitals or slight distortion can give a site a gradient or an asymmetry that the structure's symmetry forbids. Where it makes a site's atoms differ, the largest is given. An NQR line leaves out the hyperfine field of that order, which would split it.", "The remaining notes are on the crystal's structure and ground state.", "r²SCAN+U can choose the wrong magnetic order, or give one to a crystal that really has none.", "Where Cu is beyond divalent, the gap and the moments can be false: r²SCAN with a U gave both to LaCuO₃, whose films are paramagnetic metals (Wang et al., arXiv:2504.07369, 2025)."], "caution": "Some of these results are doubtful; see the notes after them.", "values": {"sites": {"La1": {"Vzz_1e21_V_per_m2": -12.3, "asymmetry": 0.32, "isotope": "139La", "quadrupole_coupling_size_MHz": 61.5, "highest_NQR_line_MHz": 13.0}, "La2": {"Vzz_1e21_V_per_m2": -10.2, "asymmetry": 0.46, "isotope": "139La", "quadrupole_coupling_size_MHz": 50.6, "highest_NQR_line_MHz": 10.6}, "Cu": {"Vzz_1e21_V_per_m2": -18.9, "asymmetry": 0.55, "Vzz_axis": "towards a neighbouring O", "isotope": "63Cu", "quadrupole_coupling_size_MHz": 101, "highest_NQR_line_MHz": 52.8}, "Zn": {"Vzz_1e21_V_per_m2": -2.69, "asymmetry": 0.94, "isotope": "67Zn", "quadrupole_coupling_size_MHz": 7.93, "highest_NQR_line_MHz": 2.12}, "Rh1": {"Vzz_1e21_V_per_m2": -15.1, "asymmetry": 0.07}, "Rh2": {"Vzz_1e21_V_per_m2": -13.7, "asymmetry": 0.43}, "O1": {"Vzz_1e21_V_per_m2": 10.5, "asymmetry": 0.16, "isotope": "17O", "quadrupole_coupling_size_MHz": 6.5, "highest_NQR_line_MHz": 1.94}, "O2": {"Vzz_1e21_V_per_m2": 8.68, "asymmetry": 0.57, "isotope": "17O", "quadrupole_coupling_size_MHz": 5.37, "highest_NQR_line_MHz": 1.53}, "O3": {"Vzz_1e21_V_per_m2": 10.2, "asymmetry": 0.12, "isotope": "17O", "quadrupole_coupling_size_MHz": 6.34, "highest_NQR_line_MHz": 1.9}, "O4": {"Vzz_1e21_V_per_m2": 8.74, "asymmetry": 0.38, "isotope": "17O", "quadrupole_coupling_size_MHz": 5.41, "highest_NQR_line_MHz": 1.58}, "O5": {"Vzz_1e21_V_per_m2": 7.53, "asymmetry": 0.48, "isotope": "17O", "quadrupole_coupling_size_MHz": 4.66, "highest_NQR_line_MHz": 1.34}, "O6": {"Vzz_1e21_V_per_m2": 9.14, "asymmetry": 0.27, "isotope": "17O", "quadrupole_coupling_size_MHz": 5.66, "highest_NQR_line_MHz": 1.67}}}, "structure": {"cell": {"a": 5.59, "b": 5.702, "c": 7.811, "alpha": 90.2, "beta": 90.21, "gamma": 90.89}, "sites": [["La", "2i", 0.0105, 0.551, 0.7535], ["La", "2i", 0.4903, 0.0511, 0.7521], ["Cu", "1a", 0, 0, 0], ["Zn", "1h", 0.5, 0.5, 0.5], ["Rh", "1b", 0, 0, 0.5], ["Rh", "1e", 0.5, 0.5, 0], ["O", "2i", 0.0889, 0.023, 0.2461], ["O", "2i", 0.2007, 0.2849, 0.5462], ["O", "2i", 0.2005, 0.2965, 0.9549], ["O", "2i", 0.2839, 0.7991, 0.5436], ["O", "2i", 0.3136, 0.7817, 0.9532], ["O", "2i", 0.4149, 0.5217, 0.2476]], "relaxed_in": "r²SCAN+U (U = 3 eV on Cu)", "starting_structure": "a calculated one from the Materials Project"}, "ground_state": {"method": "r²SCAN+U", "program": "dft", "energy_above_hull_meV_per_atom": 4, "magnetic_order": "ferromagnetic"}, "notes_on_the_results": {"notes": ["By Löwdin's projections, Cu's d orbitals hold 9.27 electrons, and dxy + dx²−y² − (dxz + dyz)/2 − dz² is −0.56, with z along the axis of Vzz. These counts move charge from anions to cations, so they compare only between sites with like neighbours, and to about 0.03 electron. A positive imbalance makes Vzz more positive, but uneven p orbitals, which aren't counted, often outweigh it.", "Where the asymmetry is near 1, Vzz's sign and axis say little.", "The remaining notes are on the crystal's structure and ground state.", "The electrons with a U may settle in several states, and this is the lowest that a search found in this cell.", "The crystal has moments on Rh, which has no U, and in our tests on such compounds so narrow a gap in r²SCAN+U was typically a seventh of HSE06's.", "The ground state leaves out spin–orbit coupling, which is strong on Rh, and can change or remove the moments, and with them the order and any gap."]}, "run_times": {"this_property": ["r²SCAN+U single point with electric field gradients, 2 runs (20 atoms, spin-polarised): 1.9 min (350 k-points) and 4.7 min (768 k-points) on 16 vCPUs (AMD EPYC).", "r²SCAN+U single point (20 atoms, 360 k-points, spin-polarised): 2.7 min on 16 vCPUs (AMD EPYC).", "Together these used 2.5 vCPU-hours."]}}